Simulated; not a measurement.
{"formula": "NbVPt6", "space_group": "P4/mmm", "property": "orbital make-up of the electronic states", "method": {"name": "r²SCAN, with Löwdin's projections of the states", "program": "our DFT code", "known_error": "In our tests on 61 crystals, our DFT code and VASP agreed within 0.05 eV on a centre and 1 point on a share nine times in ten, but another choice of orbitals often changes a share by 10 to 60% of itself, and typically moves a centre by 0.1 eV, or by 0.3 for an early metal's d and 0.7 for a metal's p."}, "notes": ["Our DFT code projects the states on free atoms' orbitals, made orthogonal by Löwdin's method, and our own script averages over energy, so counts and shares are approximate.", "A shell's centre is the mean energy of the middle 80% of its filled states, over all its element's atoms, and its marks are the means around their 10% and 90% points. Its count includes its share of the bonds, so a formally empty shell has one too.", "Energies are from the Fermi level, and states are counted down to −12 eV, or −17 for Nb 4d and V 3d. A shell may have gaps between its marks, so its centre is a mean and needn't be a level. Weight in a distant band can pull a mark far out, and the centre too.", "Densities of states are of both spins, and are converged to about 5%, except beside narrow peaks and in dips. Those at the Fermi level are averaged over about 0.1 eV, so beside a steep edge they take in its tail.", "The rest of the states lies in shells that aren't named, such as most elements' outer s, or in no orbital, as between the atoms. Most metals' empty p shells aren't projected on, so their neighbours' counts and shares take in part of that weight.", "These states are calculated without spin–orbit coupling, which would split Pt 5d.", "The remaining notes are on the crystal's structure and ground state.", "r²SCAN can give a metal moments that are too large, or that the real one lacks, and can choose the wrong order."], "structure": {"cell": {"a": 3.948, "c": 7.869}, "sites": [["Nb", "1a", 0, 0, 0], ["V", "1b", 0, 0, 0.5], ["Pt", "1c", 0.5, 0.5, 0], ["Pt", "1d", 0.5, 0.5, 0.5], ["Pt", "4i", 0, 0.5, 0.2488]], "relaxed_in": "r²SCAN", "starting_structure": "a calculated one from the Alexandria database"}, "values": {"filled_shells": {"Nb 4d": {"electrons_per_atom": 4.0, "centre_eV": -4.21, "lower_mark_eV": -7.0, "upper_mark_eV": -1.2}, "V 3d": {"electrons_per_atom": 3.7, "centre_eV": -2.14, "lower_mark_eV": -5.6, "upper_mark_eV": -0.4}, "Pt 5d": {"electrons_per_atom": 8.9, "centre_eV": -4.07, "lower_mark_eV": -6.5, "upper_mark_eV": -1.5}}, "states_at_the_fermi_level_per_eV_per_atom": 0.46, "mean_states_per_eV_per_atom_in_ranges_from_the_fermi_level": {"−1.5 to 0 eV": 0.64, "−0.3 to 0 eV": 0.42, "0 to 0.3 eV": 0.72, "0 to 1.5 eV": 1.0}, "shares_at_the_fermi_level_percent": {"Pt 5d": 42, "V 3d": 34, "Nb 4d": 18, "the rest": 7}, "states_at_the_fermi_level_per_eV_per_atom_of_its_element": {"Nb 4d": 0.64, "V 3d": 1.23, "Pt 5d": 0.25}}, "ground_state": {"method": "r²SCAN", "program": "our DFT code", "energy_above_hull_meV_per_atom": 36, "magnetic_order": "ferromagnetic"}, "notes_on_the_results": {"notes": ["Within 1.5 eV of the Fermi level the density of states, per eV and atom and averaged over about 0.1 eV, is highest (1.31) at +0.80 eV. Within 1.5 eV of the Fermi level it is lowest (0.37) at −0.10 eV."]}, "run_times": {"this_property": ["Our DFT code, r²SCAN single point with density of states (8 atoms, 405 k-points, 2,601-point k-mesh for the density of states, spin-polarised): 24 s on 16 vCPUs (AMD EPYC)."]}}